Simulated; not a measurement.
{"formula": "CuGaO2", "space_group": "R-3m", "property": "the phonon spectrum, its stability, and the vibrational entropy and zero-point energy", "method": {"name": "harmonic phonons, starting from the crystal as relaxed in r²SCAN", "program": "dft", "settings": {"functional": "PBEsol"}, "run_in": "PBEsol", "as_run": ["The crystal was first relaxed again in that method, from 10.89 to 10.90 Å³ per atom.", "The LO–TO splitting is from Born charges and ε∞ found by perturbation theory with PBEsol."], "by_quantity": ["standard entropy: PBEsol, harmonic, at 298 K, on the crystal relaxed again in that", "heat capacity: PBEsol, harmonic, at constant volume, at 298 K, on the crystal relaxed again in that", "highest phonon at Γ without LO–TO splitting: PBEsol, harmonic, on the crystal relaxed again in that"], "in_general": "Force constants come from frozen waves, after relaxing the crystal again if the functional is another, and the LO–TO splitting from Born charges. Anharmonicity is left out, so a structure that heat keeps stable can have imaginary modes. Soft modes depend strongly on the cell, and therefore on the functional. Nine in ten simple crystals' entropies lie within 6% of measured ones (76 tests; CRC Handbook; Robie and Hemingway, 1995). The DFT code gives the forces and Born charges. Our own scripts find the force constants and frequencies at the calculated wavevectors. phonopy interpolates between them, and the scripts sum over its modes."}, "notes": ["Harmonic phonons with PBEsol, by frozen waves at 8 distinct wavevectors, interpolated by phonopy from a superlattice that is at least 11 Å across. The crystal was first relaxed again in that method, from 10.89 to 10.90 Å³ per atom. The LO–TO splitting is from Born charges and ε∞ found by perturbation theory with PBEsol.", "Dispersion: every mode's frequency in cm⁻¹ along three lines from Γ, in the reciprocal axes of the conventional cell, up to the wave that doubles the primitive cell. A point with * is interpolated. At ζ = 0 the modes have the field of a long wave along that line."], "structure": {"cell": {"a": 2.966, "c": 17.148}, "sites": [["Cu", "3a", 0, 0, 0], ["Ga", "3b", 0, 0, 0.5], ["O", "6c", 0, 0, 0.1079]], "relaxed_in": "r²SCAN", "starting_structure": "a calculated one from the Materials Project"}, "values": {"has_no_imaginary_phonon_by_PBEsol": true, "lowest_optical_phonon_at_Γ_(negative_if_imaginary)_by_PBEsol_in_cm⁻¹": 131, "highest_phonon_at_Γ_without_the_LO_shift_by_PBEsol_in_cm⁻¹": 705, "lowest_phonon_among_the_waves_that_double_the_cell_(negative_if_imaginary)_by_PBEsol_in_cm⁻¹": 52, "most_imaginary_phonon_(negative_or_0_if_there_is_none)_by_PBEsol_in_cm⁻¹": 0, "top_of_the_phonon_spectrum_by_PBEsol_in_cm⁻¹": 748, "mean_phonon_frequency_by_PBEsol_in_cm⁻¹": 342, "ratio_of_the_lowest_phonon_gap's_upper_edge_to_its_lower_(1_if_there_is_no_gap)_by_PBEsol": 1.13, "zero-point_energy_by_PBEsol_in_meV_per_atom": 63.6, "vibrational_entropy_at_298_K_by_PBEsol_in_J/(K·mol_of_atoms)": 21.0, "harmonic_heat_capacity_at_298_K_by_PBEsol_in_J/(K·mol_of_atoms)": 19.4}, "notes_on_the_results": {"notes": ["Structure in PBEsol: {\"group\": \"R-3m\", \"cell\": {\"a\": 2.971, \"c\": 17.11}, \"sites\": [[\"Cu\", \"3a\", 0, 0, 0], [\"Ga\", \"3b\", 0, 0, 0.5], [\"O\", \"6c\", 0, 0, 0.1076]]} Neighbours: Cu has 2 O at 1.84 Å (180° apart). Ga has 6 O at 1.99 Å [GaO₆ octahedron, angles 84 to 96°]. O has 1 Cu at 1.84 Å and 3 Ga at 1.99 Å. The shortest Cu–Cu distance is 2.97 Å, Ga–Ga 2.97 Å and Cu–Ga 3.33 Å.", "Stability: no mode is imaginary at the wavevectors that were calculated, and the interpolation finds none between them, though it can miss a weak instability to a uniform strain.", "At Γ the optical modes are at 131 (×2), 342, 360 (×2), 381 (×2), 620 and 705 cm⁻¹. That is without the field of a longitudinal wave, with which the highest is 736 cm⁻¹. The whole spectrum's top is 748 cm⁻¹.", "On the zone's boundary, where a wave doubles the cell, the lowest mode at each point is 52 cm⁻¹ at q = (0, 0, 3/2), 73 cm⁻¹ at q = (0, 1/2, 1) and 88 cm⁻¹ at q = (1/2, 0, 1/2). The softest has 72% of its kinetic energy on Ga and 28% on O, and moves the atoms mostly perpendicular to c. Here q is in the reciprocal axes of the conventional cell.", "Branches, with each element's share of their kinetic energy: 10 from 0 to 530 cm⁻¹ (42% O, 30% Ga, 29% Cu); 2 from 599 to 748 cm⁻¹ (92% O). The gap between them is 69 cm⁻¹ wide, and the frequency of its upper edge is 1.13 times that of its lower edge.", "The mean frequency is 342 cm⁻¹. By element it is 164 for Cu, 232 for Ga and 486 for O. At 298 K the root-mean-square displacement along one axis, averaged over all directions, is 0.101 Å for Cu, 0.066 Å for Ga and 0.070 Å for O.", "The zero-point energy is 63.6 meV per atom, and the vibrational free energy, with it, is 33 meV per atom at 298 K, −58 at 600 K and −235 at 1000 K. At 298 K the entropy is 21.0 and the heat capacity at constant volume 19.4 J/(K·mol of atoms), which is 78% of 3R. These leave out anharmonicity and thermal expansion.", "Along (ζ, 0, 0), ζ = 0: 0 (×3), 131, 131, 342, 360 (×2), 381, 517, 620, 705; ζ = 3/8*: 90, 97, 123, 173, 243, 319, 361, 439, 467, 523, 635, 658; ζ = 3/4: 91, 96, 139, 161, 233, 276, 364, 416, 432, 500, 611, 710; ζ = 9/8*: 76, 86, 117, 135, 171, 292, 348, 401, 402, 441, 649, 730; ζ = 3/2: 73, 107, 149, 183, 220, 342, 362, 455, 492, 494, 610, 681.", "Along (ζ, ζ, 0), ζ = 0: as above; ζ = 1/6*: 92, 95, 97, 173, 255, 276, 393, 396, 453, 530, 628, 670; ζ = 1/4: 93, 95, 133, 208, 256, 305, 424, 427, 466, 521, 642, 646; ζ = 1/3*: 85, 96, 150, 205, 287, 300, 438, 444, 463, 516, 627, 660; ζ = 1/2: 73, 107, 149, 183, 220, 342, 362, 455, 492, 494, 610, 681.", "Along (0, 0, ζ), ζ = 0: 0 (×3), 131 (×2), 350, 360 (×2), 381 (×2), 705, 736; ζ = 3/8*: 17 (×2), 64, 127 (×2), 343, 360 (×2), 380 (×2), 703, 738; ζ = 3/4*: 33 (×2), 119 (×2), 127, 321, 361 (×2), 381 (×2), 699, 743; ζ = 9/8*: 46 (×2), 108 (×2), 186, 287, 361 (×2), 381 (×2), 696, 747; ζ = 3/2: 52 (×2), 103 (×2), 230, 251, 361 (×2), 382 (×2), 695, 748."]}, "run_times": {"this_calculation": ["PBEsol single point, 22 runs: from 1 s (4 atoms, 256 k-points) to 98 s (8 atoms, 800 k-points) on 4 vCPUs, summing to 14 min.", "PBEsol single point, 15 runs (16 atoms, 400 k-points): 17 to 34 s each on 16 vCPUs, summing to 5.8 min.", "PBEsol relaxation (4 atoms, 400 k-points, 5 steps): 4 s on 4 vCPUs (AMD EPYC).", "PBEsol single point with band energies, 2 runs (4 atoms, 578 k-points): 2 s (bands at 40 k-points) and 4 s (bands at 301 k-points) on 4 vCPUs (AMD EPYC).", "PBEsol DFPT permittivity and Born charges with their ground state (4 atoms, 432 k-points, 576-point k-mesh for the field's response in a reduced basis): 58 s on 4 vCPUs (AMD EPYC).", "phonopy, phonon spectrum and thermal properties from given force constants (4 atoms): 2 s on 4 vCPUs (Intel Xeon).", "phonopy, phonon dispersion from given force constants (4 atoms): 2 s on 4 vCPUs (Intel Xeon).", "Together these used 2.6 vCPU-hours."]}}